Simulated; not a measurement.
{"formula": "Ba8As4OF2", "space_group": "I4/mmm", "property": "spin–orbit splittings at the band edges", "method": {"name": "r²SCAN with spin–orbit coupling", "program": "dft", "known_error": "In our tests on 11 semiconductors with no atom heavier than tellurium, r²SCAN's split-off energies were typically 5% under the measured ones (in Carrier and Wei, arXiv:cond-mat/0403409), while its gaps are usually too narrow, and its spin splittings have had only one test against measurement (Sakano et al., arXiv:1205.3005)."}, "notes": ["The bands, and so the gap, were made self-consistent with spin–orbit coupling, with no atom moved.", "The crystal has an inversion, which with time reversal keeps every level twofold, so no band's spins are split.", "Coordinates of k are in the reciprocal axes of the conventional cell."], "caution": "The crystal's structure or ground state is in some doubt; see the notes after the results.", "structure": {"cell": {"a": 5.076, "c": 36}, "sites": [["Ba", "4c", 0, 0.5, 0], ["Ba", "4d", 0, 0.5, 0.25], ["Ba", "4e", 0, 0, 0.0855], ["Ba", "4e", 0, 0, 0.3444], ["As", "4e", 0, 0, 0.1788], ["As", "4e", 0, 0, 0.4347], ["O", "2a", 0, 0, 0], ["F", "4e", 0, 0, 0.2729]], "relaxed_in": "r²SCAN+rVV10", "starting_structure": "a calculated one from the Open Quantum Materials Database"}, "values": {"r²SCAN_gap_without_the_coupling_eV": 0.73, "r²SCAN_gap_with_the_coupling_eV": 0.65, "valence_top_at": "zone-boundary point k = (0, 0, 1)", "conduction_bottom_at": "zone-boundary point k = (0, 0, 1)", "valence_spin_splitting_meV": 0, "valence_spin_splitting_coefficient_α_eV_Å": 0, "conduction_spin_splitting_meV": 0, "conduction_spin_splitting_coefficient_α_eV_Å": 0}, "ground_state": {"method": "r²SCAN+rVV10", "program": "dft", "energy_above_hull_meV_per_atom": 30, "magnetic_order": "none"}, "notes_on_the_results": {"notes": ["Without the coupling, neither edge is a threefold level that lies clear of the other bands, so no split-off energy is given.", "The remaining notes are on the crystal's structure and ground state.", "At its size, the gap in r²SCAN+rVV10 is typically 20 to 40% too narrow, by our tests, and can be under half the real one."]}, "run_times": {"this_property": ["r²SCAN single point, 2 runs (15 atoms): 12 s (25 k-points) and 21 s (81 k-points) on 4 vCPUs (AMD EPYC).", "r²SCAN single point with band energies (15 atoms, 49 k-points, bands at 44 k-points): 14 s on 16 vCPUs (AMD EPYC).", "r²SCAN single point with band energies (15 atoms, 49 k-points, bands at 6 k-points): 18 s on 4 vCPUs (AMD EPYC).", "r²SCAN+SOC single point with band energies (15 atoms, 49 k-points, with a search for the band edges over many further k-points): 24 s on 16 vCPUs (AMD EPYC).", "Together these used 14 vCPU-minutes."]}}